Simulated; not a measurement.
{"formula": "NbF5", "space_group": "C2/m", "property": "relaxed structure and ground state", "method": {"name": "revPBE", "program": "dft", "in_general": "The crystal is relaxed with density functional theory in a plane-wave PAW code, using revPBE, a GGA functional, with spin. DFT starts from a learned potential's guess (PET-MAD or PET-OMat) where that lies near the starting structure, and from the starting structure too where the guess goes far. A few collinear magnetic orders are tried wherever a moment survives, and the relaxation keeps the starting symmetry unless such an order lowers it. All this is at 0 K, for perfectly ordered crystals, without zero-point energy, spin–orbit coupling, a Hubbard U or long-range dispersion forces."}, "caution": "Some of these results are doubtful; see the notes after them.", "values": {"volume_Å3_per_atom": 28.86, "density_g_per_cm3": 1.8, "formation_energy_eV_per_atom": -3.055, "band_gap_eV": 4.95, "least_direct_gap_eV": 4.95, "magnetic_order": "none"}, "structure": {"cell": {"a": 11.978, "b": 16.76, "c": 6.901, "beta": 91.02}, "sites": [["Nb", "4g", 0, 0.1784, 0], ["Nb", "4i", 0.2247, 0, 0.8201], ["F", "4i", 0.1361, 0, 0.5944], ["F", "4i", 0.2634, 0, 0.0848], ["F", "8j", 0.0698, 0.159, 0.2406], ["F", "8j", 0.1027, 0.2519, 0.9124], ["F", "8j", 0.1067, 0.0856, 0.9098], ["F", "8j", 0.1811, 0.4177, 0.2498]], "relaxed_in": "revPBE", "starting_structure": "a calculated one from the Materials Project", "before_relaxation": {"space_group": "C2/m", "cell": {"a": 9.51, "b": 14.378, "c": 4.941, "beta": 98.57}, "sites": [["Nb", "4g", 0, 0.2051, 0], ["Nb", "4i", 0.2626, 0, 0.7419], ["F", "4i", 0.1276, 0, 0.4227], ["F", "4i", 0.3468, 0, 0.1153], ["F", "8j", 0.1129, 0.1861, 0.3434], ["F", "8j", 0.122, 0.2904, 0.873], ["F", "8j", 0.1235, 0.0963, 0.8799], ["F", "8j", 0.1273, 0.4021, 0.3538]]}}, "notes_on_the_results": {"notes": ["Relaxed NbF₅: space group C2/m, 24 atoms in the primitive cell, 28.86 Å³ per atom, 1.80 g/cm³", "Neighbours: Nb1 and Nb2 have 6 F (4 at 1.85 to 1.88 and 2 at 2.11 Å) [NbF₆ octahedron, uneven bonds, angles 83 to 97°]. F1, F2, F3, F4 and F6 have 1 Nb at 1.85 to 1.88 Å. F5 has 2 Nb at 2.11 Å (175° apart).", "The strongest bonds, judged by their lengths, form separate Nb₄F₂₀ groups, and the shortest contact between those is F–F at 3.49 Å.", "DFT ends in this structure from a learned potential's guess, which lay near the starting structure.", "Formation energy: −3.055 eV per atom, from bcc Nb (space group Im-3m) and F₂ molecules.", "Magnetism: no moments survive from a start with parallel spins.", "Band gap (revPBE): 4.95 eV, direct, at Γ. The conduction bands are as low at the zone-boundary point k = (0.5, 0.5, −0.5), to within 0.01 eV. Here k is in the reciprocal axes of the conventional cell."], "on_the_method": {"caveats": ["Its layers, chains or molecules are all but unbound in this functional, so its volume probably depends on where the relaxation stopped."]}}, "run_times": {"this_calculation": ["revPBE single point (24 atoms, 36 k-points, spin-polarised): 17 s on 4 vCPUs (AMD EPYC).", "revPBE relaxation, 3 runs (24 atoms): from 7 s (16 k-points, 2 steps) to 41 s (36 k-points, 19 steps) on 16 vCPUs, summing to 55 s.", "revPBE single point with band energies, 2 runs (24 atoms, 16 k-points): 8 s (bands at 66 k-points) and 12 s (bands at 42 k-points) on 16 vCPUs.", "Together these used 21 vCPU-minutes."]}}